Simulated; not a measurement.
{"formula": "Mg4In5Sn2", "space_group": "P2/m", "property": "relaxed structure and formation energy", "method": {"name": "r²SCAN", "program": "dft", "known_error": "On alloys and other crystals with few anions or none in our tests, it missed measured formation enthalpies by 0.05 eV per atom and volumes by 1.5% on average. Its competing phases and elements may have used any of our builds. Put on one zero, their energies agreed within 0.13 meV per atom in nine of ten, but about one magnetic run in fifty ended in another state."}, "notes": ["A learned potential took the relaxation's first steps, and DFT finished it. No distortion of lower symmetry was looked for, except any that an order of spins or orbitals brings, so the crystal may be unstable against one.", "The hull is built from a list of measured and predicted phases of these elements, in the same method. Most of those were relaxed by a learned potential and then loosely by DFT, which in a few left the potential's cell as it was.", "The states at the Fermi level are averaged over about 0.1 eV.", "A label such as Mg1 counts that element's sites, in the structure's order.", "The formation energy is relative to hcp Mg, tetragonal In and grey Sn.", "Our list of phases has no other structure of this formula, so none was compared.", "r²SCAN puts grey tin, the reference for Sn, about 0.1 eV per atom too far below white tin, the metal (against the real difference in Mehl et al., arXiv:2010.07168). So a metal's formation energy can be about 0.1 eV too high for each Sn atom, as our fit to measured intermetallics also finds, with a wide scatter. That changes its energy above the hull only where elemental Sn is a competing phase."], "values": {"formation_energy_eV_per_atom": -0.087, "energy_above_hull_meV_per_atom": 64, "cohesive_energy_eV_per_atom": 2.39, "band_gap_eV": 0.0, "states_at_fermi_level_per_eV_per_atom": 0.37, "unenhanced_sommerfeld_coefficient_mJ_per_K2_per_mol_of_atoms": 0.87, "density_g_per_cm3": 5.69, "volume_Å3_per_atom": 24.12, "magnetic_order": "none", "formation_energy_with_spin_orbit_eV_per_atom": -0.088, "band_gap_with_spin_orbit_eV": 0.0, "states_at_fermi_level_with_spin_orbit_per_eV_per_atom": 0.37, "dimensions_of_bonding": 3, "is_polar": false, "nearest_neighbours_Å": {"In–Sn": 3.03, "In–In": 3.04, "Mg–In": 3.06}, "neighbours": {"Mg1": "8 In at 3.16 to 3.32 Å, 2 Sn at 3.18 Å and 3 Mg (2 at 3.20 and 1 at 3.58 Å)", "Mg2": "4 In (2 at 3.06 and 2 at 3.09 Å), 4 Sn (2 at 3.07 and 2 at 3.12 Å) and 4 Mg (2 at 3.20, 1 at 3.35 and 1 at 3.58 Å) [anticuboctahedron]", "In1": "6 In (2 at 3.13, 2 at 3.16 and 2 at 3.20 Å) and 4 Mg at 3.16 Å", "In2": "2 Sn at 3.03 and 3.35 Å, 4 Mg (2 at 3.09 and 2 at 3.32 Å) and 4 In (1 at 3.16, 2 at 3.20 and 1 at 3.35 Å)", "In3": "5 In at 3.04 to 3.35 Å and 6 Mg (2 at 3.06, 2 at 3.23 and 2 at 3.24 Å)", "Sn": "2 In at 3.03 and 3.35 Å, 6 Mg (2 at 3.07, 2 at 3.12 and 2 at 3.18 Å) and 2 Sn at 3.20 Å"}, "lowest_mixture_of_other_formulas": [{"formula": "Mg2Sn", "space_group": "Fm-3m", "share_of_atoms": 0.545, "formation_energy_eV_per_atom": -0.26, "structure_is_from": "the Materials Project"}, {"formula": "In", "space_group": "Cmce", "share_of_atoms": 0.455, "formation_energy_eV_per_atom": -0.019, "lies_below_the_elements_reference": true, "structure_is_by_analogy": true}], "energy_above_that_mixture_meV_per_atom": 64}, "structure": {"cell": {"a": 7.908, "b": 3.199, "c": 10.519, "beta": 94.39}, "sites": [["Mg", "2m", 0.2634, 0, 0.8478], ["Mg", "2m", 0.3943, 0, 0.3555], ["In", "1b", 0, 0.5, 0], ["In", "2n", 0.0631, 0.5, 0.2999], ["In", "2n", 0.3806, 0.5, 0.1065], ["Sn", "2n", 0.2777, 0.5, 0.5876]], "relaxed_in": "r²SCAN", "before_relaxation": {"source": "a calculated one from the Alexandria database", "space_group": "P2/m", "cell": {"a": 8.07, "b": 3.183, "c": 10.694, "beta": 95.41}, "sites": [["Mg", "2m", 0.2627, 0, 0.8497], ["Mg", "2m", 0.4006, 0, 0.3555], ["In", "1b", 0, 0.5, 0], ["In", "2n", 0.069, 0.5, 0.2988], ["In", "2n", 0.3817, 0.5, 0.1074], ["Sn", "2n", 0.2685, 0.5, 0.5869]]}}, "notes_on_the_results": {"notes": ["The values with spin–orbit coupling rest on a further run, with no atom moved. All the others leave it out. The coupling's change in the states at the Fermi level is only rough, above all near a band's edge, since its tetrahedra aren't corrected for the bands' curvature.", "The relaxed crystal is itself among the listed phases, one from Alexandria.", "No moments survive from a start with parallel spins."]}, "run_times": {"relaxation_and_ground_state": ["The learned potential PET-MAD, first guess at the structure, which DFT may not use (11 atoms): 12 s on 4 vCPUs (AMD EPYC).", "r²SCAN single point, 2 runs (11 atoms): 15 s (140 k-points, light settings) and 17 s (36 k-points, spin-polarised) on 4 vCPUs (AMD EPYC).", "r²SCAN single point, 2 runs (11 atoms): 10 s (140 k-points, spin-polarised, light settings) and 11 s (320 k-points) on 16 vCPUs (AMD EPYC).", "r²SCAN relaxation, 2 runs (11 atoms): 12 s (144 k-points, 5 steps) and 26 s (320 k-points, 7 steps) on 16 vCPUs (AMD EPYC).", "r²SCAN single point with band energies (11 atoms, 168 k-points, bands at 252 k-points): 15 s on 16 vCPUs (AMD EPYC).", "r²SCAN single point with density of states (11 atoms, 72 k-points, 576-point k-mesh for the density of states): 13 s on 16 vCPUs (AMD EPYC).", "r²SCAN+SOC single point with density of states (11 atoms, 72 k-points, 576-point k-mesh for the density of states): 36 s on 16 vCPUs (AMD EPYC).", "Together these used 36 vCPU-minutes."]}}